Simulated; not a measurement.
{"formula": "Cu3MgNi4O12", "space_group": "Im-3", "property": "optical response and colour of a metal", "method": {"name": "r²SCAN+U (U = 3 eV on Cu and 2.4 eV on Ni)", "program": "dft", "known_error": "In our tests on 21 metals, its reflectance near 633 nm missed the measured one by 4 percentage points in the median, but by 19 to 28 in copper, TiN and AuAl₂, and in an earlier test by 38 in VN."}, "notes": ["The spectrum is that of independent particles, without local fields or spin–orbit coupling. The free electrons' damping isn't calculated, but taken as 0.1 eV. The transitions between bands are smeared by 0.1 eV, and their lifetimes, which would smooth peaks and dips, are left out.", "A reflectance is a flat surface's at normal incidence, and the colour is that of its mirror reflection in daylight. They and ε are means over polarisations. The film is free-standing and has that mean ε, and the sunlight is AM1.5G. The sphere is far smaller than the wavelength, and a value for a range is a mean over photon energy. The dip is the lowest clear local minimum from 390 to 750 nm, and its place is only rough.", "These are the figures of the magnetic order that is given, and can change much with that order. The plasma energy and colour can be far off if the moments are false.", "The lowest plasmon is taken as the first energy at which ε₁ rises through zero with an ε₂ under 2, or under 5 if that zero is sharp.", "The remaining notes are on the crystal's structure and ground state.", "r²SCAN+U can choose the wrong magnetic order, or give one to a crystal that really has none."], "caution": "The crystal's structure or ground state is in some doubt; see the notes after the results.", "structure": {"cell": {"a": 7.116}, "sites": [["Cu", "6b", 0, 0.5, 0.5], ["Mg", "2a", 0, 0, 0], ["Ni", "8c", 0.25, 0.25, 0.25], ["O", "24g", 0, 0.1721, 0.3054]], "relaxed_in": "r²SCAN+U (U = 3 eV on Cu and 2.4 eV on Ni)", "starting_structure": "a calculated one from the Alexandria database"}, "values": {"unscreened_plasma_energy_of_free_electrons_eV": 2.63, "lowest_plasmon_eV": null, "interband_onset_eV": null, "reflectance_percent": {"450 nm": 35, "550 nm": 29, "633 nm": 34, "650 nm": 35}, "permittivity_at_633_nm": {"ε1": 1.7, "ε2": 7.8}, "dip_in_reflectance": {"wavelength_nm": 520, "reflectance_percent": 26}, "interband_ε2": {"0.5 eV": 22, "0.75 eV": 18, "1 eV": 18, "1.25 eV": 12, "1.5 eV": 10, "2 eV": 7.6, "3 eV": 7.8, "5 eV": 3.8}, "colour_CIELAB": {"L*": 62, "a*": 9, "b*": -6, "C*": 11}, "sunlight_absorbed_by_an_opaque_piece_percent": 59, "daylight_through_a_10_nm_film_percent": 53, "absorption_of_a_small_sphere_in_water_um2_per_um3": {"400 to 700 nm": 20, "700 to 1350 nm": 11}, "mean_interband_ε2_from_800_to_2500_nm": 16}, "ground_state": {"method": "r²SCAN+U", "program": "dft", "energy_above_hull_meV_per_atom": 128, "magnetic_order": "ferromagnetic"}, "notes_on_the_results": {"notes": ["The mean ε₁ first rises through zero at 0.81 eV, but with an ε₂ of 19 that is too damped to count as a plasmon. The mean ε has no plasmon up to 24 eV.", "Up to 8 eV, the mean ε₂ of the transitions between bands has local peaks of 9.2 at 2.8 eV and 9.6 at 3.6 eV. It is already over 1 at 0.3 eV, the lowest energy that is looked at, so no onset is given.", "Between 0.5 and 5 eV, a small sphere of it in water absorbs with its most prominent peak at 3.08 eV, where its cross-section for each volume is 31 μm² per μm³ and ε is 1.5 + 6.9i. By 5 eV that cross-section has risen further, to 86. The sphere's plasmon needs ε₁ near −3.5 and a small ε₂.", "The remaining notes are on the crystal's structure and ground state.", "The crystal comes out as a metal with its U, which suits insulators: a U favours moments, and an order of charges or orbitals that would open a gap can be missed."]}, "run_times": {"this_property": ["r²SCAN+U single point with independent-particle optics (20 atoms, 8×8×8 k-mesh, 193 bands, k·p interpolation between the k-points, spin-polarised): 83 s on 16 vCPUs (Intel Xeon)."]}}